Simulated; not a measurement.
{"formula": "Al2TeSe2", "space_group": "I4_1md", "property": "point defect", "of": {"defect": "Te vacancy"}, "method": {"name": "HSE06 supercell at one k-point, with the atoms held where r²SCAN+rVV10 left them after a search in PBEsol, and corrected for its size", "program": "VASP 6.6.1, with our DFT code for the band gap and the permittivities, and pydefect 0.10.1 for the correction", "known_error": "Seven anion vacancies' levels were 0.5 eV from measured ones on average."}, "notes": ["Charges from +2 to −2 were calculated, in a supercell of 50 atoms whose images lie 10.7 Å apart. There, at one mean-value k-point, away from Γ, VASP relaxed 14 defect structures with PBEsol, and then, with r²SCAN+rVV10, the best at each charge that the defect held. A relaxation stops, often at its first step in the second functional, once it is predicted to gain under 4 meV more in the first or 8 meV in the second, and that gain is counted. One that runs out of steps may have up to 50 meV left. The size correction (after Kumagai and Oba) uses a static permittivity of 6.8 to 8.1 by axis.", "Only the nearest neighbours are listed, so longer bonds may be left out.", "The remaining notes are on the crystal's structure and ground state.", "The gap in r²SCAN+rVV10 is typically 20 to 30% too narrow, by our tests.", "With spin–orbit coupling a gap in r²SCAN+rVV10 is usually too narrow, so it needn't be nearer the real one than the gap without."], "caution": "Some of these results are doubtful; see the notes after them.", "structure": {"cell": {"a": 7.27, "c": 10.669}, "sites": [["Al", "8b", 0, 0.2213, 0], ["Te", "4a", 0, 0, 0.6017], ["Se", "8b", 0, 0.25, 0.2249]], "relaxed_in": "r²SCAN+rVV10", "starting_structure": "a calculated one, made by putting other elements into a structure from the Materials Project or the Crystallography Open Database and relaxing it with the learned potential PET-OMat"}, "values": {"host_band_gap_eV": 3.29, "stable_charges": [2, 0, -1, -2], "further_charges_may_be_stable": true, "transition_levels": [{"charges": "+2/0", "above_valence_band_eV": 0.55, "below_conduction_band_eV": 2.74}, {"charges": "0/-1", "above_valence_band_eV": 2.49, "below_conduction_band_eV": 0.79}, {"charges": "-1/-2", "above_valence_band_eV": 2.84, "below_conduction_band_eV": 0.44}]}, "ground_state": {"method": "r²SCAN+rVV10", "program": "our DFT code", "energy_above_hull_meV_per_atom": 0, "magnetic_order": "none"}, "notes_on_the_results": {"notes": ["VASP then ran HSE06 on five of the defect's structures and on the perfect cell, with the atoms held. Those are the states that were stable in r²SCAN or might become so, and the hybrid hasn't tested any other charge. The valence-band top is the perfect cell's highest level, moved by r²SCAN's step from its k-point to the true top, and the gap of 3.3 eV is HSE06's by our DFT code. These values leave out spin–orbit coupling, which narrows the ground state's gap by 0.12 eV.", "As the Fermi level rises through the gap, the defect's charge goes from +2 to 0, then −1, then −2. (+2/0) lies 0.55 eV above the valence-band top and 2.74 eV below the conduction-band bottom. It takes more than one electron at once (negative U), and there the charge +1 lies 0.31 eV higher. (0/−1) lies 2.49 eV above the valence-band top and 0.79 eV below the conduction-band bottom. (−1/−2) lies 2.84 eV above the valence-band top and 0.44 eV below the conduction-band bottom.", "Counting from the valence-band top, the study from r²SCAN+rVV10's energies, in the same gap, has (+2/0) at 0.45 eV; (0/−1) at 2.41 eV; (−1/−2) at 2.95 eV.", "At a charge of +2, one Al atom nearby moves 1.4 Å away from the site, and then has 4 Se at 2.30 to 2.67 Å and 1 Al at 2.74 Å, while one other Al atom moves 1.4 Å away from the site. At a charge of 0, its 2 nearest Al (at first 2.57 Å away) move about 0.4 Å inwards. At a charge of −1, with one unpaired electron and 60% of the atoms' spin on two Al, its 2 nearest Al (at first 2.57 Å away) move about 0.45 Å inwards. At a charge of −2, its 2 nearest Al (at first 2.57 Å away) move about 0.5 Å inwards.", "The study in r²SCAN has these doubts, which the hybrid hasn't tested. With the Fermi level at the conduction-band bottom, Se on Te's site and a distant vacancy of Se together cost 1.3 eV less, so there this vacancy may turn into such a pair.", "HSE06 often makes so wide a gap too narrow, by a few tenths of an eV or, in the widest, by over 2 eV, so levels may lie further from one edge or both than is given, and one just inside the true gap may be missed."]}, "run_times": {"this_property": ["Our DFT code, r²SCAN single point, 2 runs (10 atoms): 10 s (75 k-points) and 13 s (5×5×5 k-mesh) on 4 vCPUs (AMD EPYC).", "Our DFT code, r²SCAN single point with band energies, 2 runs (10 atoms, 75 k-points): 21 s (bands at 43 k-points) and 21 s (bands at 28 k-points) on 4 vCPUs (AMD EPYC).", "Our DFT code, HSE06 single point with band energies (10 atoms, 75 k-points, bands at 2 k-points): 1.7 min on 16 vCPUs (Intel Xeon).", "Our DFT code, r²SCAN single point with band energies (10 atoms, 75 k-points, bands at 4 k-points): 13 s on 4 vCPUs (Intel Xeon).", "Our DFT code, r²SCAN DFPT Γ-point phonons, permittivity and Born charges with their ground state (10 atoms, 75 k-points, further k-points of its own for the field's response): 65 s on 16 vCPUs (Intel Xeon).", "pydefect, finite-size charge corrections, 18 runs: 2 to 4 s each on 4 vCPUs, summing to 45 s.", "Its runs, timed or not, include those on the perfect crystal, and the semilocal search for the defect's structures."]}}